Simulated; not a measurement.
{"formula": "SrPtZnGa2", "space_group": "I-4m2", "property": "orbital make-up of the electronic states", "method": {"name": "r²SCAN, with Löwdin's projections of the states", "program": "our DFT code", "known_error": "In our tests on 61 crystals, our DFT code and VASP agreed within 0.05 eV on a centre and 1 point on a share nine times in ten, but another choice of orbitals often changes a share by 10 to 60% of itself, and typically moves a centre by 0.1 eV, or by 0.3 for an early metal's d and 0.7 for a metal's p."}, "notes": ["Our DFT code projects the states on free atoms' orbitals, made orthogonal by Löwdin's method, and our own script averages over energy, so counts and shares are approximate.", "A shell's centre is the mean energy of the middle 80% of its filled states, over all its element's atoms, and its marks are the means around their 10% and 90% points. Its count includes its share of the bonds, so a formally empty shell has one too.", "In our tests against measurement (in arXiv:1505.05245 and arXiv:2007.11150), r²SCAN put the d states of Zn and Cd 1.6 to 3.2 eV too high.", "Energies are from the Fermi level, and states are counted down to −12 eV, or −17 for Zn 3d, Ga 4s and Ga 4p. A shell may have gaps between its marks, so its centre is a mean and needn't be a level. Weight in a distant band can pull a mark far out, and the centre too.", "Densities of states are of both spins, and are converged to about 5%, except beside narrow peaks and in dips. Those at the Fermi level are averaged over about 0.1 eV, so beside a steep edge they take in its tail.", "The rest of the states lies in shells that aren't named, such as most elements' outer s, or in no orbital, as between the atoms. Most metals' empty p shells aren't projected on, so their neighbours' counts and shares take in part of that weight.", "The empty d shell of Sr is projected on for the shares, and not for the counts.", "The d shell of Sr is wide enough to take in part of the neighbours' states, so its weight at the Fermi level can be too high.", "These states are calculated without spin–orbit coupling, which would split Pt 5d."], "structure": {"cell": {"a": 4.358, "c": 10.542}, "sites": [["Sr", "2a", 0, 0, 0], ["Pt", "2c", 0, 0.5, 0.25], ["Zn", "2d", 0, 0.5, 0.75], ["Ga", "4e", 0, 0, 0.3738]], "relaxed_in": "r²SCAN", "starting_structure": "a calculated one from the Alexandria database"}, "values": {"filled_shells": {"Pt 5d": {"electrons_per_atom": 9.1, "centre_eV": -3.3, "lower_mark_eV": -4.7, "upper_mark_eV": -1.6}, "Zn 3d": {"electrons_per_atom": 9.9, "centre_eV": -7.56, "lower_mark_eV": -7.9, "upper_mark_eV": -7.1}, "Ga 4s": {"electrons_per_atom": 1.4, "centre_eV": -6.59, "lower_mark_eV": -8.8, "upper_mark_eV": -1.6}, "Ga 4p": {"electrons_per_atom": 2.7, "centre_eV": -2.76, "lower_mark_eV": -6.5, "upper_mark_eV": -0.4}}, "states_at_the_fermi_level_per_eV_per_atom": 0.46, "mean_states_per_eV_per_atom_in_ranges_from_the_fermi_level": {"−1.5 to 0 eV": 0.49, "−0.3 to 0 eV": 0.51, "0 to 0.3 eV": 0.44, "0 to 1.5 eV": 0.37}, "shares_at_the_fermi_level_percent": {"Ga 4p": 46, "Sr 4d": 22, "Pt 5d": 15, "Ga 4s": 5, "Zn 3d": 1, "the rest": 11}, "states_at_the_fermi_level_per_eV_per_atom_of_its_element": {"Sr 4d": 0.51, "Pt 5d": 0.35, "Zn 3d": 0.016, "Ga 4s": 0.063, "Ga 4p": 0.53}}, "ground_state": {"method": "r²SCAN", "program": "our DFT code", "energy_above_hull_meV_per_atom": 70, "magnetic_order": "none"}, "notes_on_the_results": {"notes": ["Within 1.5 eV of the Fermi level the density of states, per eV and atom and averaged over about 0.1 eV, is highest (0.65) at −1.20 eV. It stays above half of that from −1.58 to +1.08 eV, which reaches beyond those 1.5 eV. Within 1.5 eV of the Fermi level it is lowest (0.27) at the upper end of that range."]}, "run_times": {"this_property": ["Our DFT code, r²SCAN single point with density of states, 2 runs (5 atoms, 9×9×9 k-mesh, 16×16×16 k-mesh for the density of states): 48 to 66 s each on 4 vCPUs (AMD EPYC).", "Of these, the runs added for the analysis of the shells (methods run: r²SCAN) used 4.4 vCPU-minutes.", "Of these, the runs added for the analysis of the Fermi level (methods run: r²SCAN) used 3.2 vCPU-minutes.", "A calculation may also rest on runs that weren't added for it."]}}